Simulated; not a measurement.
{"formula": "Li2CdFeF6", "space_group": "P1", "property": "effective masses", "method": {"name": "r²SCAN+U without spin–orbit coupling or phonons, as the bare bands' conductivity masses, averaged over each edge's carriers at 300 K", "program": "The DFT code and BoltzTraP2 26.3.1"}, "notes": ["A carrier's mass is the harmonic mean over directions.", "The distance to the next band is the least at one k-point, among the states within 0.1 eV of the edge.", "A density-of-states mass is that of one band with both spins which would hold as many carriers.", "The moments are held in their order, which a real crystal may have lost at 300 K. Another order, even of nearly the same energy, can halve or double a heavy mass.", "Values are capped at 50 mₑ. A heavier mass is only rough, and the interpolation's noise can make it far too light.", "These masses can depend strongly on the U, and with the same U two codes differed by a quarter in one of our tests. Real carriers in such a crystal may hop as small polarons, which are left out.", "Coordinates of k are in the reciprocal axes of the conventional cell.", "The remaining notes are on the crystal's structure and ground state.", "In our tests on five chlorides and bromides, the gap in r²SCAN with a U was up to 1.5 eV too narrow. We have tested no fluoride, whose gap may be several eV too narrow.", "r²SCAN+U can choose the wrong magnetic order, or give one to a crystal that really has none."], "caution": "Some of these results are doubtful; see the notes after them.", "values": {"electron_mass_mₑ": 0.58, "electron_masses_by_direction_mₑ": {"at 13° from c": 0.57, "at 24° from a": 0.58, "at 13° from the normal to the ac plane": 0.59}, "electron_density_of_states_mass_mₑ": 0.36, "effective_density_of_conduction_states_at_300_K_per_cm3": 5.5e+18, "conduction_bottom_at": "Γ", "distance_to_the_next_conduction_band_of_its_spin_eV": 4.48, "distance_to_the_conduction_bottom_of_the_other_spin_eV": 0.18, "hole_mass_mₑ": "over 50", "hole_masses_by_direction_mₑ": {"at 17° from b": "over 50", "at 15° from c": "over 50", "at 9° from the normal to the bc plane": "over 50"}, "hole_density_of_states_mass_mₑ": 32, "effective_density_of_valence_states_at_300_K_per_cm3": 4.5e+21, "valence_top_at": "zone-boundary point k = (0, 0, 0.5)", "distance_to_the_next_valence_band_of_its_spin_eV": "over 3", "distance_to_the_valence_top_of_the_other_spin_eV": 1.84}, "structure": {"cell": {"a": 5.226, "b": 5.264, "c": 5.559, "alpha": 62.1, "beta": 63.01, "gamma": 60.52}, "sites": [["Li", "1a", 0, 0, 0], ["Li", "1a", 0.4985, 0.5221, 0.4835], ["Cd", "1a", 0.7809, 0.7993, 0.6374], ["Fe", "1a", 0.2883, 0.3081, 0.1146], ["F", "1a", 0.1087, 0.3629, 0.826], ["F", "1a", 0.2074, 0.8929, 0.3007], ["F", "1a", 0.3462, 0.7262, 0.8064], ["F", "1a", 0.568, 0.2417, 0.3067], ["F", "1a", 0.7049, 0.1316, 0.8126], ["F", "1a", 0.8702, 0.6094, 0.3008]], "relaxed_in": "r²SCAN+U (U = 2.5 eV on Fe)", "starting_structure": "a calculated one from the Alexandria database"}, "ground_state": {"method": "r²SCAN+U", "program": "dft", "energy_above_hull_meV_per_atom": 43, "magnetic_order": "ferromagnetic", "kind_of_order_is_decided_in_this_method": false}, "notes_on_the_results": {"notes": ["Holes, whose edge lies at the zone-boundary point k = (0, 0, 0.5): 160 mₑ at 17° from b, 530 at 15° from c and 840 at 9° from the normal to the bc plane, with a harmonic mean of 320. Their density-of-states mass, that of one band with both spins which would hold as many carriers as all their valleys do, is 32.0 mₑ. At the edge's own wavevector, the next band of its spin lies 3.56 eV lower. Among the states within 0.1 eV of the edge, that vertical distance falls to about 3.47 eV. The other spin's edge lies about 1.84 eV lower.", "The remaining notes are on the crystal's structure and ground state.", "The magnetic order is undecided, since the lowest states are too close to rank with confidence.", "The gap depends on the order: in r²SCAN+U and on the same k-points, another state, with opposed spins and no net moment, has a gap that is 0.09 eV wider."], "on_the_method": {"known_error": "We have no test on magnets or on bands as narrow as its holes', whose masses depend strongly on the functional and the U, and whose real carriers often hop as small polarons."}}, "run_times": {"this_property": ["r²SCAN+U single point with band energies, 5 runs (10 atoms, 392 k-points, spin-polarised): from 40 s (bands at 262 k-points) to 80 s (bands at 260 k-points) on 16 vCPUs (Intel Xeon), summing to 5.1 min.", "BoltzTraP2, band interpolation and Boltzmann transport (10 atoms, 3 bands, 632 irreducible k-points): 15 s on 4 vCPUs (AMD EPYC).", "Together these used 83 vCPU-minutes."]}}